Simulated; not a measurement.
{"formula": "KH2ICl8", "space_group": "P-1", "property": "spin–orbit splittings at the band edges", "method": {"name": "r²SCAN with spin–orbit coupling", "program": "dft", "known_error": "In our tests on 11 semiconductors with no atom heavier than tellurium, r²SCAN's split-off energies were typically 5% under the measured ones (in Carrier and Wei, arXiv:cond-mat/0403409), while its gaps are usually too narrow, and its spin splittings have had only one test against measurement (Sakano et al., arXiv:1205.3005)."}, "notes": ["The bands, and so the gap, were made self-consistent with spin–orbit coupling, with no atom moved.", "The crystal has an inversion, which with time reversal keeps every level twofold, so no band's spins are split.", "Coordinates of k are in the reciprocal axes of the conventional cell.", "The remaining notes are on the crystal's structure and ground state.", "The gap of a halide in r²SCAN+rVV10 is typically 25 to 35% too narrow, by our tests.", "With spin–orbit coupling a gap in r²SCAN+rVV10 is usually too narrow, so it needn't be nearer the real one than the gap without."], "structure": {"cell": {"a": 6.324, "b": 6.493, "c": 8.227, "alpha": 71.57, "beta": 78.07, "gamma": 81.13}, "sites": [["K", "1a", 0, 0, 0], ["H", "2i", 0.4581, 0.2686, 0.2068], ["I", "1g", 0, 0.5, 0.5], ["Cl", "2i", 0.0527, 0.5185, 0.7889], ["Cl", "2i", 0.1711, 0.8465, 0.3526], ["Cl", "2i", 0.361, 0.2833, 0.4768], ["Cl", "2i", 0.5095, 0.2169, 0.0618]], "relaxed_in": "r²SCAN+rVV10", "starting_structure": "a calculated one from the Alexandria database"}, "values": {"r²SCAN_gap_without_the_coupling_eV": 2.27, "r²SCAN_gap_with_the_coupling_eV": 2.05, "valence_top_at": "near k = (0.42, −0.08, 0.5)", "conduction_bottom_at": "zone-boundary point k = (0, 0.5, 0.5)", "valence_spin_splitting_meV": 0, "valence_spin_splitting_coefficient_α_eV_Å": 0, "conduction_spin_splitting_meV": 0, "conduction_spin_splitting_coefficient_α_eV_Å": 0}, "ground_state": {"method": "r²SCAN+rVV10", "program": "dft", "energy_above_hull_meV_per_atom": 26, "magnetic_order": "none"}, "notes_on_the_results": {"notes": ["Without the coupling, the conduction edge at the zone-boundary point k = (0, 0.5, 0.5) has three levels within 730 meV. With it, the second pair of levels there lies 646 meV higher than the first, and the third 1.07 eV higher. The closest fit to one threefold level has a split-off energy of 685 meV. That doesn't count as a value, since levels so far apart may be unrelated, and fit by chance.", "Without the coupling, the valence edge isn't a threefold level that lies clear of the other bands, so it gets no split-off energy."]}, "run_times": {"this_property": ["r²SCAN single point (12 atoms, 36 k-points): 15 s on 4 vCPUs (Intel Xeon).", "r²SCAN single point (12 atoms, 144 k-points): 11 s on 16 vCPUs (Intel Xeon).", "r²SCAN single point with band energies, 2 runs (12 atoms, 36 k-points): 4 s (bands at 52 k-points) and 12 s (bands at 145 k-points) on 16 vCPUs.", "r²SCAN single point with band energies (12 atoms, 36 k-points, bands at 15 k-points): 14 s on 4 vCPUs (Intel Xeon).", "r²SCAN+SOC single point with band energies (12 atoms, 36 k-points, with a search for the band edges over many further k-points): 26 s on 16 vCPUs (Intel Xeon).", "Together these used 16 vCPU-minutes."]}}